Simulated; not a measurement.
{"material": "amorphous InGaZnO₄", "defect": "interstitial Au", "method": "These results are calculated by density functional theory, in the hybrid HSE06 unless a key names another functional. The film is modelled by 6 periodic cells, with no surface, which were chosen from 8 for a low energy and a wide gap. First the learned potential PET-MAD-S 1.6 quenched them from the melt at about 60 K/ps, with springs to keep hot anions from pairing. r²SCAN then aged each by keeping whichever of over 100 local disturbances lowered it, and r²SCAN+rVV10 relaxed it to zero stress. Plain r²SCAN then relaxed its atoms once more. Each site is a random hollow of a cell. The film only relaxes about the defect, and isn't melted or annealed with it, so an impurity that was there during growth may be bonded otherwise. The search can move the defect by a bond or more, and to another place at each charge. Our plane-wave PAW DFT code relaxed each charge at fixed volume and spin, first in r²SCAN (500 eV) from distorted starts and from the neighbouring charges' structures, and then in HSE06 (450 eV) from the best of those, at the k-point (¼, ¼, ¼), with Γ too for the band edges. Spin–orbit coupling and zero-point motion are left out. Charged cells have Kumagai and Oba's correction, and vertical levels that of Gake et al., both in our own code, with the film's dielectric constants from perturbation theory in r²SCAN, at Γ in one to three of its cells.", "known_error": "In our tests, mostly on vacancies, H and main-group guests in oxides and nitrides, a site's thermodynamic level in HSE06 moved by 0.05 eV in VASP at the same structures (root mean square), by 0.2 in a cell four times as large, and by 0.2 with 60% more starts, which moved a mean of six sites by 0.1. Most hardly moved, and a few by 1 eV or more. Those starts moved HSE06's vertical levels by 0.4 eV, and formation energies in both HSE06 and r²SCAN by 0.2, apart from two sites in Si₃N₄. Where we compared them, HSE06's gaps of such cells lay from about 1.5 eV under measured ones (SiO₂ and AlN) to about 1 over (Nb₂O₅), so whether a level near an edge is in a real film's gap isn't settled.", "check_against_measurements": "In HSE06, eleven vertical levels in amorphous oxides were 0.9 eV from measured absorption, photoemission and detrapping energies (root mean square), which misses our bar of 0.6, though an absorption also has the attraction that these leave out. The error in a change was 1.2 eV, against 2.1 for predicting none. HSE06's thermodynamic levels in two silicate glasses failed against redox potentials in melts: under 80% of pairs were in order, and changes were worse than predicting none. A melt compensates each charge and these cells don't, and the errors follow the defect's charge, by about 1 eV for each unit.", "definitions": "A level is the Fermi level at which two relaxed charges are equal in energy, whatever barrier lies between them. A vertical level keeps the atoms of its first charge, and has no attraction between electron and hole. Each method's edges are its own highest filled and lowest empty levels of the same cell with nothing added. They can be tail states, and they and the film's own traps can lie on the miscoordinated atoms that a fast quench leaves. U is the level at which a charge gains an electron less that at which it loses one. It is given only at sites where every carrier is on or beside the defect, and the spin on the Au changes in both steps with no bond between anions made or broken, so its mean needn't be the difference of the mean levels. A carrier counts as spread if under about half of it lies in a sphere of 15 atoms' volume. So small a cell can't hold a shallow, hydrogen-like state. A state with no unpaired electron is spin-restricted. Each method has its own state of each charge, which is the lowest that it found, except that one with a spread carrier has to be 0.7 eV lower to count, and one with a carrier trapped elsewhere 0.5 eV. Charges that weren't tried can be lower, as the film itself can trap further carriers. A bond is any contact within 0.45 Å of the covalent radii's sum that no third atom bridges at over 80°. Formation energies have the Fermi level at the method's own valence edge, and exchange atoms with fcc Au. They leave out what the glass itself gained, where undoing the defect shows a gain. If the Au held all the change, its formal valence would be the charge. An atom's spin or share is that in its Voronoi cell.", "charges_tried": ["+3", "+2", "+1", "0", "−1"], "site": "2 of 6", "place_angstrom": [0.49, 3.21, 10.38], "the_host_cells_atoms_by_number_of_bonds_in_r2scan": {"Ga": {"4": 6, "5": 8, "6": 1}, "In": {"5": 10, "6": 5}, "O": {"3": 24, "4": 36}, "Zn": {"4": 9, "5": 6}}, "structure_before_relaxing_made_from_the_r2scan_host": {"lattice_angstrom": [[10.762, 0.066, 0.097], [0.063, 10.805, 0.177], [0.095, 0.18, 10.939]], "positions_angstrom": {"Ga1": [2.59, 1.94, 9.95], "Ga2": [9.46, 5.18, 1.3], "Ga3": [8.39, 5.13, 3.94], "Ga4": [1.26, 4.55, 8.1], "Ga5": [6.29, 9.72, 11.12], "Ga6": [4.01, 0.73, 1.12], "Ga7": [6.74, 2.55, 2.58], "Ga8": [10.68, 6.8, 5.81], "Ga9": [8.2, 8.57, 4.91], "Ga10": [0.87, 7.82, 10.65], "Ga11": [3.27, 10.95, 4.59], "Ga12": [10.82, 9.31, 8.26], "Ga13": [5.03, 8.96, 6.16], "Ga14": [10.84, 10.17, 5.41], "Ga15": [7.65, 3.0, 7.92], "In16": [9.28, 6.02, 9.02], "In17": [0.11, 2.49, 3.29], "In18": [4.53, 4.32, 8.61], "In19": [1.58, 4.73, 0.12], "In20": [3.79, 6.86, 1.08], "In21": [5.02, 1.25, 7.4], "In22": [2.47, 7.81, 7.76], "In23": [6.45, 4.66, 0.59], "In24": [7.12, 6.26, 6.6], "In25": [5.58, 7.35, 9.18], "In26": [9.94, 1.98, 0.24], "In27": [10.5, 1.49, 8.12], "In28": [7.66, 9.73, 8.04], "In29": [9.11, 10.71, 2.88], "In30": [1.54, -0.77, 1.87], "O31": [0.79, 1.58, 9.8], "O32": [6.65, 2.2, 6.33], "O33": [8.01, 4.81, 7.81], "O34": [10.56, 5.55, 7.14], "O35": [3.7, 5.92, 4.23], "O36": [1.93, 3.27, 3.97], "O37": [2.5, 5.78, 7.56], "O38": [8.74, 2.41, 9.47], "O39": [5.19, 3.3, 3.35], "O40": [0.21, 6.23, 1.0], "O41": [3.24, 0.99, 2.78], "O42": [0.17, 4.73, 9.59], "O43": [0.91, 6.65, 4.17], "O44": [9.47, 10.35, 9.03], "O45": [1.7, 10.01, 4.28], "O46": [2.45, 6.85, 10.43], "O47": [6.78, 5.02, 4.88], "O48": [5.78, 6.3, 1.88], "O49": [5.98, 2.78, 8.81], "O50": [10.55, 3.63, 1.44], "O51": [3.52, 1.16, 5.84], "O52": [9.92, 0.97, 4.46], "O53": [4.34, 8.73, 8.19], "O54": [4.11, 3.74, 6.53], "O55": [4.89, 8.53, 10.82], "O56": [5.25, 6.01, 7.52], "O57": [10.02, 9.07, 4.0], "O58": [6.51, 7.97, 5.59], "O59": [0.98, 3.03, 7.03], "O60": [4.65, 9.75, 4.46], "O61": [8.87, 6.41, 2.65], "O62": [7.66, 8.47, 0.38], "O63": [3.41, 2.37, 0.53], "O64": [7.3, 1.08, 3.52], "O65": [8.87, 6.82, 5.34], "O66": [8.54, 0.46, 0.73], "O67": [9.07, 2.29, 6.86], "O68": [7.85, 4.05, 2.41], "O69": [2.81, 10.54, 0.41], "O70": [7.53, 7.61, 8.38], "O71": [5.66, 10.69, 1.51], "O72": [9.84, 4.11, 4.41], "O73": [6.04, 10.35, 6.89], "O74": [6.3, 2.59, 0.79], "O75": [10.92, 0.94, 1.97], "O76": [0.5, 8.24, 6.59], "O77": [1.64, 9.1, 9.21], "O78": [10.29, 7.79, 9.43], "O79": [2.63, 3.78, 9.35], "O80": [3.59, 0.92, 8.82], "O81": [8.37, 5.52, 10.86], "O82": [0.57, 10.71, 7.01], "O83": [2.87, 4.91, 1.76], "O84": [3.44, 7.96, 5.93], "O85": [5.09, 5.59, 10.27], "O86": [6.61, 10.75, 9.64], "O87": [8.71, 9.92, 6.14], "O88": [10.83, 8.96, 1.07], "O89": [7.55, 9.1, 3.23], "O90": [2.63, 8.15, 2.28], "Zn91": [9.31, 9.74, 10.92], "Zn92": [3.38, 3.04, 2.48], "Zn93": [2.5, 2.79, 5.85], "Zn94": [7.36, 7.53, 2.01], "Zn95": [2.01, 5.19, 3.55], "Zn96": [7.1, 1.61, 10.35], "Zn97": [2.75, 7.88, 4.16], "Zn98": [6.07, 10.35, 3.41], "Zn99": [5.56, 3.35, 5.28], "Zn100": [5.35, 5.39, 3.52], "Zn101": [10.04, 3.86, 6.28], "Zn102": [10.63, 7.55, 2.73], "Zn103": [8.13, 1.13, 5.47], "Zn104": [3.49, 9.87, 9.66], "Zn105": [3.84, 5.79, 6.11], "Au106": [0.49, 3.21, 10.38]}}, "gap_in_hse06_ev": 2.61, "gap_in_r2scan_ev": 1.39, "levels": [{"charges": "+3/+2", "above_valence_edge_in_hse06_ev": 1.21, "below_conduction_edge_in_hse06_ev": 1.4, "above_valence_edge_in_r2scan_ev": 0.34}, {"charges": "+2/+1", "above_valence_edge_in_hse06_ev": 1.11, "below_conduction_edge_in_hse06_ev": 1.5, "above_valence_edge_in_r2scan_ev": 0.26}, {"charges": "+1/0", "above_valence_edge_in_hse06_ev": null, "below_conduction_edge_in_hse06_ev": null, "notes_on_hse06": ["Here there is no value, as a carrier is spread over the cell at charge 0."]}, {"charges": "0/−1", "above_valence_edge_in_hse06_ev": null, "below_conduction_edge_in_hse06_ev": null, "notes_on_hse06": ["Here there is no value, as a carrier is spread over the cell at charge 0."]}, {"charges": "+3/+1", "above_valence_edge_in_hse06_ev": 1.16, "below_conduction_edge_in_hse06_ev": 1.45, "above_valence_edge_in_r2scan_ev": 0.3}, {"charges": "+1/−1", "above_valence_edge_in_hse06_ev": 3.21, "below_conduction_edge_in_hse06_ev": -0.59, "above_valence_edge_in_r2scan_ev": 2.19, "notes_on_hse06": ["Here it lies above the conduction edge, so charge −1 is at best metastable."]}], "vertical_levels": [{"from_charge": "+3", "to_charge": "+2", "above_valence_edge_in_hse06_ev": 2.63, "below_conduction_edge_in_hse06_ev": -0.01, "notes_on_hse06": ["Here it lies within the conduction band."]}, {"from_charge": "+2", "to_charge": "+3", "above_valence_edge_in_hse06_ev": -0.28, "below_conduction_edge_in_hse06_ev": 2.9, "notes_on_hse06": ["Here it lies within the valence band."]}, {"from_charge": "+2", "to_charge": "+1", "above_valence_edge_in_hse06_ev": 2.45, "below_conduction_edge_in_hse06_ev": 0.16}, {"from_charge": "−1", "to_charge": "0", "above_valence_edge_in_hse06_ev": 1.2, "below_conduction_edge_in_hse06_ev": 1.42}], "u_by_charge_in_hse06_ev": {"+2": -0.1}, "states_in_hse06": [{"charge": "+3", "unpaired_electrons": 0, "carriers": "on or beside the defect", "lowest_of_the_charges_tried_at_fermi_levels": "below 1.16 eV", "formation_energy_in_r2scan_ev": 0.73, "correction_included_in_hse06_ev": 2.13, "bonds_of_the_added_Au": "O at 1.96, O at 2.01, O at 2.02, O at 2.07 Å", "other_minima": [{"uncorrected_energy_over_this_in_hse06_ev": 1.19, "unpaired_electrons": 2, "carriers": "some trapped elsewhere in the film"}], "unpaired_electrons_tried_in_either_method": [0, 2], "starts": {"HSE06": 2, "r²SCAN": 28}, "largest_force_ev_per_angstrom": 0.04, "relaxed_positions_of_atoms_that_moved_over_0.15_angstrom": {"Ga7": [6.8, 2.62, 2.4], "Ga9": [8.24, 8.64, 5.06], "Ga15": [7.59, 3.04, 7.69], "In16": [9.36, 5.79, 8.87], "In17": [0.12, 2.41, 3.07], "In21": [4.92, 1.36, 7.34], "In23": [6.47, 4.85, 0.56], "In26": [10.19, -0.08, -0.11], "In27": [10.5, 1.49, 7.93], "In28": [7.58, 9.9, 8.06], "In30": [1.69, -0.88, 1.97], "O31": [0.76, 1.33, 9.66], "O38": [8.74, 2.37, 9.17], "O42": [0.02, 4.42, 9.63], "O53": [4.19, 8.74, 8.3], "O55": [5.1, 8.49, 10.94], "O58": [6.57, 8.05, 5.78], "O62": [7.83, 8.9, 0.79], "O63": [3.26, 2.34, 0.54], "O64": [7.37, 1.19, 3.4], "O66": [8.67, 1.27, 0.64], "O67": [9.08, 2.37, 6.69], "O68": [7.89, 4.18, 2.28], "O70": [7.47, 7.84, 8.68], "O71": [5.69, 10.87, 1.52], "O72": [9.86, 4.1, 4.23], "O73": [5.88, 10.39, 7.01], "O74": [6.25, 2.81, 0.67], "O75": [10.87, 0.62, 1.92], "O76": [0.54, 8.09, 6.74], "O78": [10.22, 7.6, 9.45], "O81": [8.39, 5.89, 10.84], "O87": [8.65, 10.05, 6.23], "O89": [7.54, 9.23, 3.41], "Zn91": [8.55, 8.0, 10.36], "Zn93": [2.53, 2.81, 5.71], "Zn94": [7.29, 7.67, 2.24], "Zn96": [6.99, 1.79, 10.25], "Zn101": [10.22, 3.78, 6.04], "Zn104": [3.36, 9.96, 9.57], "Au106": [-1.06, 2.97, 10.64]}}, {"charge": "+2", "unpaired_electrons": 1, "carriers": "on or beside the defect", "formation_energy_in_r2scan_ev": 1.07, "correction_included_in_hse06_ev": 1.17, "bonds_of_the_added_Au": "O at 2.02, O at 2.06, O at 2.39, O at 2.39 Å", "atoms_with_most_spin": [{"atom": "Au106", "spin": 0.49}, {"atom": "O66", "spin": 0.23, "from_the_added_atom_angstrom": 2.4, "bonds": "In at 2.10, In at 2.16, Zn at 2.25, Au at 2.39 Å"}, {"atom": "O42", "spin": 0.12, "from_the_added_atom_angstrom": 2.4, "bonds": "Ga at 1.91, In at 2.06, In at 2.17, Au at 2.39 Å"}], "other_minima": [{"uncorrected_energy_over_this_in_hse06_ev": 0.36, "unpaired_electrons": 1}, {"uncorrected_energy_over_this_in_hse06_ev": 0.57, "unpaired_electrons": 1, "carriers": "some trapped elsewhere in the film"}], "unpaired_electrons_tried_in_either_method": [1], "starts": {"HSE06": 3, "r²SCAN": 27}, "largest_force_ev_per_angstrom": 0.017, "relaxed_positions_of_atoms_that_moved_over_0.15_angstrom": {"Ga4": [1.36, 4.43, 8.06], "Ga9": [8.22, 8.65, 5.05], "Ga14": [10.85, 10.28, 5.3], "Ga15": [7.61, 3.01, 7.76], "In16": [9.44, 5.74, 8.88], "In17": [0.13, 2.41, 3.06], "In23": [6.5, 4.8, 0.56], "In26": [10.22, -0.05, -0.1], "In27": [10.5, 1.5, 7.96], "In28": [7.6, 9.89, 8.07], "In30": [1.67, -0.87, 1.99], "O31": [0.77, 1.37, 9.66], "O34": [10.63, 5.41, 7.09], "O38": [8.66, 2.28, 9.22], "O42": [0.2, 4.53, 9.58], "O58": [6.56, 8.03, 5.79], "O62": [7.73, 8.72, 0.77], "O63": [3.26, 2.32, 0.57], "O66": [8.53, 0.83, 0.76], "O67": [9.1, 2.38, 6.72], "O70": [7.47, 7.82, 8.65], "O72": [9.86, 4.08, 4.24], "O73": [5.92, 10.39, 6.99], "O74": [6.25, 2.75, 0.69], "O75": [10.93, 0.69, 1.92], "O76": [0.55, 8.1, 6.73], "O78": [10.23, 7.61, 9.44], "O81": [8.41, 5.83, 10.84], "O89": [7.51, 9.2, 3.41], "Zn91": [8.55, 7.94, 10.33], "Zn94": [7.26, 7.61, 2.28], "Zn101": [10.24, 3.78, 6.05], "Au106": [-1.14, 2.93, 10.74]}}, {"charge": "+1", "unpaired_electrons": 0, "carriers": "on or beside the defect", "lowest_of_the_charges_tried_at_fermi_levels": "above 1.16 eV", "formation_energy_in_r2scan_ev": 1.33, "correction_included_in_hse06_ev": 0.49, "bonds_of_the_added_Au": "O at 1.95, O at 2.02, In at 2.63, In at 2.83 Å", "unpaired_electrons_tried_in_either_method": [0, 2], "starts": {"HSE06": 2, "r²SCAN": 17}, "largest_force_ev_per_angstrom": 0.021, "relaxed_positions_of_atoms_that_moved_over_0.15_angstrom": {"Ga15": [7.45, 2.97, 7.72], "In16": [9.1, 6.29, 8.97], "In18": [4.41, 4.4, 8.56], "In26": [10.28, 1.63, 0.44], "In30": [1.55, -0.96, 1.91], "O31": [0.85, 1.39, 9.7], "O38": [8.25, 2.15, 9.26], "O41": [3.4, 1.06, 2.85], "O42": [0.18, 4.94, 9.61], "O49": [5.75, 2.8, 8.67], "O66": [8.72, 0.35, 0.79], "O69": [2.8, 10.4, 0.51], "O75": [11.1, 0.84, 2.14], "O78": [10.23, 7.89, 9.54], "Zn96": [6.64, 1.68, 10.24], "Au106": [-1.21, 3.5, 9.51]}}, {"charge": "0", "unpaired_electrons": 1, "carriers": "some spread over the cell", "bonds_of_the_added_Au": "O at 2.02, O at 2.10, In at 2.72 Å", "atoms_with_most_spin": [{"atom": "Au106", "spin": 0.03}], "unpaired_electrons_tried_in_either_method": [1], "starts": {"HSE06": 3, "r²SCAN": 20}, "largest_force_ev_per_angstrom": 0.018, "relaxed_positions_of_atoms_that_moved_over_0.15_angstrom": {"Ga2": [9.52, 5.37, 1.3], "Ga15": [7.61, 3.04, 7.78], "In17": [0.05, 2.49, 3.14], "In26": [10.43, 0.37, 0.01], "In27": [10.48, 1.57, 7.95], "In30": [1.65, -0.86, 2.03], "O31": [0.93, 1.45, 9.53], "O38": [8.63, 2.24, 9.25], "O40": [0.23, 6.43, 1.09], "O42": [0.24, 4.95, 9.58], "O50": [10.58, 3.79, 1.43], "O62": [7.35, 8.13, 0.34], "O66": [8.54, -0.16, 0.68], "O67": [9.08, 2.4, 6.7], "O78": [10.23, 7.87, 9.56], "O80": [3.76, 0.9, 8.93], "O88": [10.98, 9.16, 0.89], "Zn91": [9.09, 9.08, 10.74], "Zn94": [7.25, 7.49, 2.14], "Zn96": [6.96, 1.64, 10.22], "Zn102": [10.63, 7.5, 2.89], "Au106": [-1.22, 3.02, 10.74]}}, {"charge": "−1", "unpaired_electrons": 0, "carriers": "on or beside the defect", "formation_energy_in_r2scan_ev": 5.71, "correction_included_in_hse06_ev": -0.24, "bonds_of_the_added_Au": "Ga at 2.54, In at 2.67, In at 2.74, In at 2.82, Ga at 2.82, In at 3.14 Å", "unpaired_electrons_tried_in_either_method": [0], "starts": {"HSE06": 1, "r²SCAN": 16}, "largest_force_ev_per_angstrom": 0.038, "relaxed_positions_of_atoms_that_moved_over_0.15_angstrom": {"Ga1": [2.56, 2.1, 9.77], "Ga4": [1.29, 4.79, 7.82], "Ga8": [10.81, 6.67, 5.86], "Ga13": [5.08, 8.91, 5.92], "In16": [8.93, 6.23, 9.03], "In18": [4.7, 4.27, 8.46], "In19": [2.01, 5.03, -0.14], "In20": [3.88, 7.04, 1.55], "In21": [5.03, 1.04, 7.54], "In24": [6.96, 6.21, 6.59], "In25": [5.33, 7.32, 9.28], "In26": [10.01, 1.78, 0.36], "O32": [6.56, 2.02, 6.36], "O33": [7.61, 4.8, 7.98], "O34": [10.21, 5.56, 7.31], "O35": [3.77, 6.06, 4.01], "O37": [1.85, 5.79, 6.34], "O40": [0.25, 6.09, 0.84], "O42": [1.63, 6.24, 8.92], "O45": [1.73, 10.12, 4.39], "O46": [2.65, 7.25, 10.93], "O49": [5.91, 2.62, 8.8], "O50": [10.19, 3.44, 1.65], "O51": [3.7, 1.35, 5.7], "O53": [4.07, 8.68, 8.44], "O54": [4.06, 3.88, 6.43], "O55": [5.09, 8.39, 11.05], "O56": [5.0, 6.13, 7.48], "O60": [4.73, 9.9, 4.4], "O63": [3.39, 2.35, 0.37], "O68": [7.69, 4.16, 2.5], "O70": [7.33, 7.58, 8.38], "O73": [5.89, 10.12, 7.01], "O77": [1.47, 9.06, 9.2], "O78": [10.06, 7.9, 9.53], "O79": [2.72, 3.86, 9.08], "O80": [3.39, 0.9, 8.7], "O81": [8.28, 5.62, 10.93], "O85": [5.09, 5.44, 10.17], "O90": [2.78, 8.42, 2.55], "Zn91": [9.38, 9.6, 10.87], "Zn97": [2.47, 7.99, 4.33], "Zn98": [6.13, 10.35, 3.26], "Zn99": [5.25, 2.87, 5.26], "Zn100": [5.43, 5.23, 3.61], "Zn104": [3.21, 9.87, 9.66], "Zn105": [3.78, 5.82, 5.91], "Au106": [-0.24, 4.08, 9.73]}}]}